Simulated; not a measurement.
{"formula": "MgZr3N4", "space_group": "I4/mmm", "property": "phonon spectrum", "method": {"name": "harmonic phonons by finite displacements in r²SCAN", "program": "The DFT code for the forces and phonopy 4.13 for the interpolation, with our own scripts for the force constants and sums", "known_error": "In our tests on crystals that r²SCAN makes metals without moments, the entropy at 298 K was typically 2% from the measured one and at worst 13% too low (13 crystals), the highest optical frequency at Γ, without any longitudinal shift, typically 4% and at worst 14% (14), and the zone's boundary wasn't tested."}, "notes": ["The force constants are from frozen waves at 10 distinct wavevectors, on a superlattice that is at least 12 Å across.", "The electrons are smeared by 0.15 eV, which weakens any anomaly that comes from the Fermi surface.", "The sums over the modes are given whether or not the crystal survives to each temperature, and leave out anharmonicity, thermal expansion and the electrons' part.", "The k-points can move a metal's low modes far: in our tests a denser mesh raised one by half in one metal, and made a large imaginary one real in another.", "An instability that the Fermi surface causes between the calculated wavevectors could be missed, as could a weak one to a uniform strain.", "The Debye temperature is that of a Debye spectrum with the same mean frequency, and can lie far from the usual one, which rests on the sound waves.", "The dispersion's lines are in the reciprocal axes of the conventional cell, and run from Γ up to the wave that doubles the primitive cell. A point with * is interpolated, which is least sure for the lowest branches, and can make a real mode imaginary.", "Wavevectors q are in the reciprocal axes of the conventional cell."], "caution": "The crystal's structure or ground state is in some doubt; see the notes after the results.", "values": {"has_imaginary_modes": false, "highest_frequency_cm-1": 590, "optical_frequencies_at_gamma_cm-1": [200, 207, 207, 231, 244, 244, 300, 300, 310, 416, 416, 464, 491, 491, 499, 499, 501, 501, 502, 506, 548], "frequencies_at_zone_boundary_cm-1": {"q = (1/2, 1/2, 0)": [135, 149, 167, 170, 180, 192, 193, 244, 262, 329, 347, 354, 362, 417, 455, 459, 471, 510, 512, 528, 534, 545, 575, 590], "q = (1/2, 0, 1/2)": [136, 162, 164, 183, 188, 195, 218, 225, 268, 298, 305, 318, 405, 424, 449, 470, 478, 481, 505, 517, 522, 533, 544, 548], "q = (0, 0, 1)": [148, 148, 164, 164, 194, 199, 219, 233, 233, 299, 300, 300, 390, 390, 444, 466, 488, 488, 491, 491, 502, 510, 510, 556]}, "dispersion_cm-1": {"(ζ, 0, 0)": {"ζ = 0": [0, 0, 0, 200, 207, 207, 231, 244, 244, 300, 300, 310, 416, 416, 464, 491, 491, 499, 499, 501, 501, 502, 506, 548], "ζ = 1/4*": [85, 91, 136, 175, 209, 213, 233, 238, 250, 299, 306, 316, 402, 429, 458, 486, 492, 498, 501, 503, 510, 523, 529, 557], "ζ = 1/2": [146, 152, 152, 180, 196, 208, 219, 233, 248, 298, 312, 318, 402, 426, 451, 467, 471, 490, 491, 515, 523, 523, 542, 567], "ζ = 3/4*": [149, 165, 169, 171, 188, 199, 229, 231, 239, 299, 303, 306, 400, 406, 444, 471, 476, 483, 489, 513, 514, 519, 529, 549], "ζ = 1": [148, 148, 164, 164, 194, 199, 219, 233, 233, 299, 300, 300, 390, 390, 444, 466, 488, 488, 491, 491, 502, 510, 510, 556]}, "(ζ, ζ, 0)": {"ζ = 0": [0, 0, 0, 200, 207, 207, 231, 244, 244, 300, 300, 310, 416, 416, 464, 491, 491, 499, 499, 501, 501, 502, 506, 548], "ζ = 1/8*": [66, 68, 106, 181, 217, 220, 222, 233, 252, 298, 307, 314, 413, 415, 460, 491, 498, 499, 507, 509, 509, 510, 514, 549], "ζ = 1/4": [113, 123, 159, 175, 207, 211, 215, 231, 260, 304, 326, 327, 399, 408, 451, 488, 492, 510, 517, 519, 524, 525, 546, 563], "ζ = 3/8*": [131, 150, 163, 179, 181, 200, 201, 239, 262, 321, 341, 345, 375, 412, 446, 477, 478, 513, 517, 526, 528, 540, 569, 582], "ζ = 1/2": [135, 149, 167, 170, 180, 192, 193, 244, 262, 329, 347, 354, 362, 417, 455, 459, 471, 510, 512, 528, 534, 545, 575, 590]}, "(0, 0, ζ)": {"ζ = 0": [0, 0, 0, 200, 207, 207, 231, 244, 244, 300, 300, 310, 416, 416, 464, 491, 491, 499, 499, 501, 501, 502, 506, 548], "ζ = 1/4*": [46, 46, 75, 198, 204, 204, 227, 243, 243, 300, 300, 309, 412, 412, 459, 489, 489, 494, 498, 498, 504, 504, 522, 542], "ζ = 1/2": [89, 89, 136, 194, 194, 197, 223, 239, 239, 300, 300, 305, 403, 403, 449, 483, 486, 486, 496, 496, 508, 508, 526, 544], "ζ = 3/4*": [126, 126, 179, 179, 179, 195, 222, 235, 235, 300, 300, 301, 394, 394, 443, 472, 486, 486, 493, 493, 509, 510, 510, 555], "ζ = 1": [148, 148, 164, 164, 194, 199, 219, 233, 233, 299, 300, 300, 390, 390, 444, 466, 488, 488, 491, 491, 502, 510, 510, 556]}}, "density_of_states": {"bin_width_cm-1": 40, "percent_of_modes": [0, 0, 1, 7, 14, 10, 4, 9, 4, 3, 6, 8, 18, 13, 2]}, "mean_frequency_cm-1": 356, "mean_frequency_by_element_cm-1": {"Mg": 298, "Zr": 204, "N": 484}, "debye_temperature_of_the_mean_frequency_K": 683, "widest_gap_cm-1": 8, "branch_groups": [{"branches": 12, "range_cm-1": [0, 354], "kinetic_energy_percent": {"Zr": 73, "Mg": 24}}, {"branches": 2, "range_cm-1": [362, 432], "kinetic_energy_percent": {"N": 96}}, {"branches": 10, "range_cm-1": [438, 590], "kinetic_energy_percent": {"N": 98}}], "zero_point_energy_meV_per_atom": 66.2, "vibrational_free_energy_meV_per_atom": {"50 K": 66, "100 K": 65, "200 K": 58, "298 K": 44, "600 K": -35, "1000 K": -197}, "vibrational_entropy_J_per_K_mol_atoms": {"50 K": 0.5, "100 K": 3.0, "200 K": 10.4, "298 K": 17.2, "600 K": 32.4, "1000 K": 44.6}, "isochoric_heat_capacity_J_per_K_mol_atoms": {"50 K": 1.6, "100 K": 6.6, "200 K": 14.9, "298 K": 19.3, "600 K": 23.3, "1000 K": 24.3}, "isochoric_specific_heat_at_298_K_J_per_g_K": 0.435, "mean_on_site_force_constant_N_per_m": {"Mg": 131, "Zr": 248, "N": 197}, "rms_displacement_along_one_axis_at_298_K_Å": {"Mg": 0.068, "Zr": 0.052, "N": 0.06}, "rms_displacement_along_one_axis_at_0_K_Å": {"Mg": 0.05, "Zr": 0.032, "N": 0.051}, "rms_displacement_by_axis_at_298_K_Å": {"Mg": {"c": 0.066, "perpendicular to c": 0.068}, "Zr": {"c": 0.053, "perpendicular to c": 0.051}, "N": {"c": 0.061, "perpendicular to c": 0.06}}}, "structure": {"cell": {"a": 4.53, "c": 9.102}, "sites": [["Mg", "2a", 0, 0, 0], ["Zr", "2b", 0, 0, 0.5], ["Zr", "4d", 0, 0.5, 0.25], ["N", "4c", 0, 0.5, 0], ["N", "4e", 0, 0, 0.2465]], "relaxed_in": "r²SCAN", "starting_structure": "a calculated one from the Alexandria database"}, "ground_state": {"method": "r²SCAN", "program": "dft", "energy_above_hull_meV_per_atom": 14, "magnetic_order": "none"}, "notes_on_the_results": {"notes": ["The zone's boundary is listed only where a wave doubles the cell. The softest mode there has 100% of its kinetic energy on Zr. Zr moves furthest.", "The remaining notes are on the crystal's structure and ground state.", "The crystal lies 14 meV per atom above another structure of this formula, one from our own calculations in space group Pm-3m."]}, "run_times": {"this_property": ["r²SCAN single point (8 atoms, 1,024 k-points): 6 s on 4 vCPUs (AMD EPYC).", "r²SCAN single point, 50 runs: from 10 s (8 atoms, 1,024 k-points) to 2.5 min (32 atoms, 256 k-points) on 16 vCPUs, summing to 49 min.", "phonopy, phonon spectrum and thermal properties from given force constants (8 atoms): 2 s on 4 vCPUs (AMD EPYC).", "phonopy, phonon density of states from given force constants (8 atoms): 2 s on 4 vCPUs (AMD EPYC).", "phonopy, phonon dispersion from given force constants (8 atoms): 2 s on 4 vCPUs (AMD EPYC).", "Together these used 13 vCPU-hours."]}}